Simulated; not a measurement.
{"formula": "Cu6Zn3As4S12", "space_group": "R3", "property": "point defect", "of": {"defect": "Al on Zn's site"}, "method": {"name": "HSE06 supercell at one k-point, with the atoms held where r²SCAN left them after a search in PBEsol, and corrected for its size", "program": "VASP 6.6.1, with our DFT code for the band gap and the permittivities, and pydefect 0.10.1 for the correction", "known_error": "Twenty donors' levels were 0.13 eV from measured ones on average, but the eight deeper than 0.1 eV were 0.3 off and the worst 1.2."}, "notes": ["Charges from +1 to −1 were calculated, in a supercell of 50 atoms whose images lie 9.9 Å apart. There, at one mean-value k-point, away from Γ, VASP relaxed eleven defect structures with PBEsol, and then, with r²SCAN, the best at each charge that the defect held. A relaxation stops, often at its first step in the second functional, once it is predicted to gain under 4 meV more in the first or 8 meV in the second, and that gain is counted. One that runs out of steps may have up to 50 meV left. The size correction (after Kumagai and Oba) uses a static permittivity of 12.1 to 12.3 by axis.", "Only the nearest neighbours are listed, so longer bonds may be left out.", "The remaining notes are on the crystal's structure and ground state.", "r²SCAN puts Cu's and Ag's filled d levels too high, so such a compound's gap is typically 0.6 to 1.1 eV too narrow, and can close."], "values": {"host_band_gap_eV": 1.64, "stable_charges": [1, -1], "further_charges_may_be_stable": true, "transition_levels": [{"charges": "+1/-1", "above_valence_band_eV": 0.96, "below_conduction_band_eV": 0.67}]}, "structure": {"cell": {"a": 13.43, "c": 9.141}, "sites": [["Cu", "9b", 0.037, 0.592, 0], ["Cu", "9b", 0.0526, 0.1674, 0.6776], ["Zn", "9b", 0.1067, 0.3584, 0.9963], ["As", "3a", 0, 0, 0.3121], ["As", "9b", 0.1629, 0.1168, 0.9969], ["S", "9b", 0.0311, 0.5977, 0.7501], ["S", "9b", 0.0453, 0.1694, 0.4274], ["S", "9b", 0.1052, 0.3551, 0.7393], ["S", "9b", 0.1921, 0.1317, 0.7541]], "relaxed_in": "r²SCAN", "starting_structure": "a calculated one from the Materials Cloud three-dimensional crystals database, as copied in the data set Massive Atomic Diversity"}, "ground_state": {"method": "r²SCAN", "program": "our DFT code", "energy_above_hull_meV_per_atom": 32, "magnetic_order": "none"}, "notes_on_the_results": {"notes": ["VASP then ran HSE06 on three of the defect's structures and on the perfect cell, with the atoms held. Those are the states that were stable in r²SCAN or might become so, and the hybrid hasn't tested any other charge. The valence-band top is the perfect cell's highest level, moved by r²SCAN's step from its k-point to the true top, and the gap of 1.6 eV is HSE06's by our DFT code.", "As the Fermi level rises through the gap, the defect's charge goes from +1 to −1. (+1/−1) lies 0.96 eV above the valence-band top and 0.67 eV below the conduction-band bottom. It takes more than one electron at once, but there the charge 0 lies 0.05 eV higher, so near that a negative U isn't shown.", "Counting from the valence-band top, the study from r²SCAN's energies, in the same gap, has (+1/−1) at 0.92 eV.", "At a charge of +1, it has 4 S at 2.25 to 2.31 Å, where Zn had 4 S at 2.32 to 2.37 Å. At a charge of −1, it has 4 S at 2.17 to 2.30 Å, where Zn had 4 S at 2.32 to 2.37 Å."]}, "run_times": {"this_property": ["Our DFT code, r²SCAN single point (25 atoms, 3×3×3 k-mesh): 21 s on 4 vCPUs (AMD EPYC).", "Our DFT code, HSE06 single point with band energies (25 atoms, 28 k-points, bands at 2 k-points): 4.5 min on 16 vCPUs (AMD EPYC).", "Our DFT code, r²SCAN single point with band energies (25 atoms, 54 k-points, bands at 4 k-points): 17 s on 16 vCPUs (AMD EPYC).", "Our DFT code, r²SCAN DFPT Γ-point phonons, permittivity and Born charges with their ground state (25 atoms, 4×4×4 k-mesh, further k-points of its own for the field's response): 6.5 min on 16 vCPUs (AMD EPYC).", "pydefect, finite-size charge corrections, 12 runs: 2 s each on 4 vCPUs (AMD EPYC), summing to 24 s.", "Its runs, timed or not, include those on the perfect crystal, and the semilocal search for the defect's structures."]}}